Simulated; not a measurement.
{"formula": "K3AgZn2F9", "space_group": "P-3m1", "property": "magnetic ground state among collinear orders", "method": {"name": "r²SCAN", "program": "dft", "known_error": "On oxides and halides that come out as metals without a U in our tests, it told rightly whether a magnet has a net moment or is an antiferromagnet in 25 of 44, and gave moments to 32 of 38 that have no magnetic order. Its competing phases and elements may have used any of our builds. Put on one zero, their energies agreed within 0.13 meV per atom in nine of ten, but about one magnetic run in fifty ended in another state."}, "notes": ["The moments are spins alone, and a site's is that within a sphere whose radius is about 0.4 of its atom's shortest bond.", "A label such as F2 counts that element's sites, in the structure's order.", "Without a U, r²SCAN can turn an insulating oxide or halide with moments into a metal.", "r²SCAN can give a metal moments that are too large, or that the real one lacks, and can choose the wrong order."], "caution": "Some of these results are doubtful; see the notes after them.", "structure": {"cell": {"a": 5.842, "c": 7.205}, "sites": [["K", "1a", 0, 0, 0], ["K", "2d", "1/3", "2/3", 0.3355], ["Ag", "1b", 0, 0, 0.5], ["Zn", "2d", "1/3", "2/3", 0.8446], ["F", "3e", 0.5, 0, 0], ["F", "6i", 0.1748, 0.8252, 0.6807]], "relaxed_in": "r²SCAN", "starting_structure": "a calculated one from the Alexandria database"}, "values": {"magnetic_order": "ferromagnetic", "kind_of_order_is_decided_in_this_method": false, "net_moment_μB_per_formula_unit": 1.0, "magnetisation_T": 0.055, "site_moments_μB": {"Ag": 0.52, "Zn": 0.04, "F2": 0.07}, "spin_polarisation_at_fermi_level_percent": -100, "whole_band_gap_of_the_insulating_spin_eV": 4.09, "list_of_orders": [{"order": "parallel spins", "energy_meV_per_magnetic_atom": 0}, {"order": "spins opposed in none of the Ag–Ag pairs at 5.84 Å and all at 7.21 Å", "energy_meV_per_magnetic_atom": 3.9}, {"order": "spins opposed in 1/3 of the Ag–Ag pairs at 5.84 Å and none at 7.21 Å", "energy_meV_per_magnetic_atom": 21}, {"order": "spins opposed in 2/3 of the Ag–Ag pairs at 5.84 Å and all at 7.21 Å", "energy_meV_per_magnetic_atom": 54}]}, "ground_state": {"method": "r²SCAN", "program": "dft", "energy_above_hull_meV_per_atom": 24}, "notes_on_the_results": {"notes": ["By their coarse meshes of k-points, the list's energies can be several meV off.", "The polarisation is averaged over about 0.1 eV, and is negative since it favours the minority spin.", "The magnetic order is undecided, since the lowest states are too close to rank with confidence. One of them has opposed spins and no net moment, and the values are for another.", "This is the lowest state found from eight collinear starts. The list's distances and energies, per Ag, are from rougher runs with fewer k-points, on the structure relaxed from parallel spins. With the full k-points, and relaxed only where that promised a gain, the best other state lies 0.2 meV per Ag higher. The list leaves out further states, from +54 up.", "The Ag ions lie on a symmetry axis and, by a rough count from the net moment, may have their d level partly filled. Uniform strains that split it led to no clearly lower state, but no run started from a Jahn–Teller distortion that alternates from ion to ion. So r²SCAN could have missed a gap that needs such a distortion, or an order of the orbitals or charges.", "The ground state's Fermi level lies about 0.3 eV below a gap of about 3.4 eV, with 1 hole between them for every 15 atoms. It is a half-metal, with its gap in the majority spin."]}}